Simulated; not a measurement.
{"formula": "K3Sb2Cl9", "space_group": "P-3m1", "property": "band gap", "method": {"name": "HSE06, without phonons or spin–orbit coupling, but for the values that name the coupling", "program": "dft", "known_error": "In our tests on 31 oxides and halides of Zn, Cd, Ga, In, Ge, Sn or Sb, HSE06's gap was nearly always narrower than the measured one, by 0.55 eV on average."}, "notes": ["HSE06's band edges were sought on its k-mesh, at points where the ground state's bands lie at or near their edges, and where its own levels pointed to a narrower gap. So a place that symmetry doesn't fix is usually taken from those bands, and is only rough.", "The change that spin–orbit coupling makes to the gap is from HSE06 made self-consistent with it.", "Coordinates of k are in the reciprocal axes of the conventional cell."], "caution": "The crystal's structure or ground state is in some doubt; see the notes after the results.", "structure": {"cell": {"a": 7.291, "c": 9.137}, "sites": [["K", "1a", 0, 0, 0], ["K", "2d", "1/3", "2/3", 0.349], ["Sb", "2d", "1/3", "2/3", 0.8065], ["Cl", "3e", 0.5, 0, 0], ["Cl", "6i", 0.1674, 0.8326, 0.6559]], "relaxed_in": "r²SCAN+rVV10", "starting_structure": "a calculated one from the Open Quantum Materials Database"}, "values": {"band_gap_eV": 2.76, "gap_type": "indirect", "valence_top_at": "Γ", "conduction_bottom_at": "near k = (0, 0.17, 0.42)", "least_direct_gap_eV": 2.89, "least_direct_gap_at": "Γ", "band_gap_with_spin_orbit_eV": 2.5, "least_direct_gap_with_spin_orbit_eV": 2.69}, "ground_state": {"method": "r²SCAN+rVV10", "program": "dft", "energy_above_hull_meV_per_atom": 55, "band_gap_eV": 2.32, "band_gap_with_spin_orbit_eV": 2.07, "magnetic_order": "none"}, "notes_on_the_results": {"notes": ["The remaining notes are on the crystal's structure and ground state.", "Another structure of this formula, one built by analogy in space group P321, lies 10 meV per atom below the crystal."]}, "run_times": {"this_property": ["HSE06 single point with band energies, 2 runs (14 atoms): 20 s (18 k-points, bands at 1 k-point) and 51 s (36 k-points, bands at 3 k-points) on 16 vCPUs (Intel Xeon).", "HSE06+SOC single point with band energies (14 atoms, 18 k-points, bands at 1 k-point): 69 s on 32 vCPUs (Intel Xeon).", "Together these used 56 vCPU-minutes."]}}